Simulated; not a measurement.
{"formula": "Y", "space_group": "P6_3/mmc", "property": "relaxed structure and ground state", "method": {"name": "r²SCAN+D3", "program": "dft", "in_general": "The crystal is relaxed with density functional theory in a plane-wave PAW code, using r²SCAN+D3, with spin. That is r²SCAN, a meta-GGA functional, with the D3(BJ) correction for dispersion forces. DFT starts from a learned potential's guess (PET-MAD or PET-OMat) where that lies near the starting structure, and from the starting structure too where the guess goes far. A few collinear magnetic orders are tried wherever a moment survives, and the relaxation keeps the starting symmetry unless such an order lowers it. All this is at 0 K, for perfectly ordered crystals, without zero-point energy, spin–orbit coupling or a Hubbard U. D3 adds an attraction between pairs of atoms, whose strength goes by their elements and their numbers of neighbours. It is used with Becke–Johnson damping and without its three-body term. D4 has one, but its pair terms differ too, since they depend on charges and have other fitted numbers. In the binding between layers, chains or molecules, that difference outweighed the triples in about half of 38 crystals that we compared. For some elements the pairs' strength can change abruptly with the number of neighbours, which put steps of up to 75 meV per atom in the energies of their measured crystals as we scaled the cells. Such steps turned up with Cr, Mn, Fe, Co, Ni, Ge, Mo, Tc, Ru, Pd, In, Sn, W, Re, Tl and Pb, though seldom with some of them."}, "structure": {"cell": {"a": 3.62, "c": 5.836}, "sites": [["Y", "2c", "1/3", "2/3", 0.25]], "relaxed_in": "r²SCAN+D3", "starting_structure": "a measured one from the Crystallography Open Database", "before_relaxation": {"space_group": "P6_3/mmc", "cell": {"a": 3.651, "c": 5.747}, "sites": [["Y", "2c", "1/3", "2/3", 0.25]]}}, "values": {"volume_Å3_per_atom": 33.11, "density_g_per_cm3": 4.46, "formation_energy_eV_per_atom": 0.0, "band_gap_eV": 0.0, "magnetic_order": "ferromagnetic", "net_spin_moment_μB_per_formula_unit": 0.68, "largest_atomic_spin_moment_μB": 0.41}, "measured": ["Measured at an unlisted temperature: a = 3.647 Å and c = 5.731 Å (Spedding et al., Acta Crystallographica, 1956; COD 9010984). The relaxed volume is 0.3% larger.", "The calculation began from the structure of COD 1539818 (Journal of Nuclear Materials 2, 209, 1960)."], "notes_on_the_results": {"notes": ["Relaxed Y: space group P6_3/mmc, 2 atoms in the primitive cell, 33.11 Å³ per atom, 4.46 g/cm³", "Neighbours: Y has 12 Y (6 at 3.59 and 6 at 3.62 Å) [anticuboctahedron].", "Formation energy: 0.000 eV per atom, from hcp Y (space group P6_3/mmc, ferromagnetic in r²SCAN+D3, unlike the real metal; the moments lower it by about 40 meV per atom).", "Magnetism: ferromagnetic, with a net moment of 0.68 μB per formula unit (μ₀M = 0.241 T). The moments within atomic spheres, whose radii are about 0.4 of each atom's shortest bond and so grow with it, are Y 0.41 μB.", "This is the lowest state found from nine collinear starts. On the structure relaxed from parallel spins, rougher runs with fewer k-points give the states these energies in meV per Y, by the share of Y–Y pairs that are opposed: parallel, 0; half at 3.59 Å, +5.5; no moments, +46. With each relaxed and with the full k-points, the best other state lies 5.2 meV per Y higher.", "Band gap (r²SCAN+D3): none, so it is a metal. The density of states at the Fermi level, averaged over about 0.1 eV, is 0.86 per eV per atom. Its spin polarisation is 7%, in favour of the minority spin."]}, "run_times": {"this_calculation": ["r²SCAN+D3 single point, 9 runs: from 2 s (2 atoms, 1,008 k-points, light settings) to 1.9 min (4 atoms, 576 k-points, spin-polarised, light settings) on 4 vCPUs, summing to 4.2 min.", "r²SCAN+D3 single point, 2 runs (8 atoms, spin-polarised, light settings): 14 s (252 k-points) and 51 s (288 k-points) on 16 vCPUs (AMD EPYC).", "r²SCAN+D3 relaxation (2 atoms, 1,764 k-points, spin-polarised, 4 steps): 29 s on 4 vCPUs (AMD EPYC).", "r²SCAN+D3 relaxation, 3 runs (spin-polarised): from 9 s (2 atoms, 3,888 k-points, 3 steps) to 80 s (4 atoms, 1,944 k-points, 4 steps) on 16 vCPUs, summing to 99 s.", "r²SCAN+D3 single point with band energies (2 atoms, 3,888 k-points, bands at 236 k-points, spin-polarised): 16 s on 4 vCPUs (AMD EPYC).", "s-dftd3, D3 dispersion energies at several volumes (2 atoms): 1 s on 4 vCPUs (AMD EPYC).", "Together these used 64 vCPU-minutes."]}}